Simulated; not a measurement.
{"material": "amorphous SiO₂/largely crystalline HfO₂ with an oxide layer of 75% La and 25% Tc", "family": "dipole layers between amorphous silica and largely crystalline hafnia", "design": {"dopant": "La", "codopant": "Tc", "share": 25}, "added_cations_1e14_per_cm2": {"La": 5.44, "Tc": 1.81}, "method": "Learned potentials made this structure. NEP89 quenched the two films, and PET-MAD relaxed them, and then, with every mass set to 25 u, melted the middle of the stack at 5000 K, held it at 3200 K for 4.5 ps, cooled it to 1400 K in 9 ps and then to 100 K, and relaxed it. r²SCAN at 500 eV (PAW, Γ point, dipole correction) then relaxed it for up to 12 steps, towards 0.12 eV/Å. Atoms tagged 0 stayed where the potentials put them, and those tagged 2 moved as one body. The undoped stacks' and crystalline oxides' values were calculated beforehand in the DFT code, with the same PAW files. A threshold shift is the vacuum step of a blank, which is the same stack with a layer of HfO₂, less this stack's. In trials with Tc alone, no chain of bonds joined the silica to the hafnia in 8 of 11 cells. The shift of such a cell is that of two separate faces with the oxide between them, and not of a bonded gate stack.", "check_against_measurements": "This method missed its check: for six elements, differences between mean shifts were 0.32 V off, where 0.25 was allowed and predicting no change gives 0.44. That supports a large change's direction, and not its size. The other quantities are unchecked. No measured shift was compared for Tc.", "limits": "There is no silicon channel, gate metal or fixed charge, and the layer was put at the interface by hand. The potentials have no explicit long-range electrostatics. PET-MAD's energies favour large dipoles more than r²SCAN's do, so it probably exaggerates differences between layers. The slab's free faces can set its gap. The melt's height is fixed by an assumed volume for each oxide, which the added thickness mostly repeats.", "note": "This is one small glass. Its step scatters from glass to glass by 0.6 to 1.2 V, depending on the layer, so only the mean of many is a prediction. A state's shares are as the DFT code divides it among the atoms, and another division would give other shares.", "zero_of_the_shifts": "The blank only adds HfO₂ to HfO₂, which should shift nothing, yet its vacuum step lies 0.26 ± 0.05 V from that of the stack with no layer, for an unknown cause. So the zero of these shifts is unsure by about that much, and those from the blank were mostly more negative than the measured ones.", "threshold_shift_of_all_cells_V": {"mean": -0.511, "standard_error": 0.071, "cells": 113, "mean_from_the_stack_with_no_layer": -0.247}, "r2SCAN": {"vacuum_step_hafnia_less_silica_eV": -0.607, "slab_gap_eV": 1.308, "highest_filled_state_shares": {"Si": 0.0, "O": 0.93, "Hf": 0.04, "La": 0.03, "Tc": 0.0}, "lowest_empty_state_shares": {"Si": 0.0, "O": 0.49, "Hf": 0.01, "La": 0.02, "Tc": 0.48}, "threshold_shift_V": -1.534, "largest_force_left_eV_per_angstrom": 0.103, "dopants": {"La": {"effective_coordination_number": 4.55, "oxygen_bond_angstrom": 2.348, "share_of_its_oxygens_on_Si": 0.39, "share_of_its_oxygens_on_Hf": 0.43}, "Tc": {"effective_coordination_number": 3.97, "oxygen_bond_angstrom": 1.72, "share_of_its_oxygens_on_Si": 0.0, "share_of_its_oxygens_on_Hf": 0.25}}, "Si_O_Si_bridges": 44, "oxygens_on_one_Si": 8, "O_O_bonds": 0}, "structure_from_the_learned_potentials": {"cell_angstrom": [10.5, 10.5, 30.0], "elements": "Si Si O O O Si O Si Si O O Si O O Si O O O O O O Si O O Si Si Si Si O O O Si O O O O Si O Si O O O O O Si O O O Si O O Si O Si O O Si O O O Si O Si O O O O O Si O Si O Hf O Hf O O O O O O O O O Hf Hf Hf Hf O O O O O O O Hf Hf Hf O O O O O Hf Hf O O O O Hf O Hf O O O Hf O Hf Hf O Hf O O Hf O O O O Hf Hf Hf O Hf O O O O O Hf O Hf O O O O O O O La La O O O La O O O O La O O O Tc O O Tc La La", "tags": "110100111011100001001011010000100110001000000011011111000101111100111011111111111121212121222112112221222221222212122122121212212121112121111222111111111111111111111111", "positions_angstrom": [[0.944, 6.62, 13.346], [5.755, 7.536, 9.324], [6.332, 1.3, 5.026], [5.985, 4.091, 13.601], [5.314, 8.679, 8.233], [4.929, 1.329, 5.879], [7.78, 2.548, 10.897], [7.97, 4.089, 10.422], [1.476, 10.478, 11.692], [9.841, 3.925, 6.753], [6.71, 4.905, 11.085], [6.668, 1.491, 11.316], [3.626, 4.029, 12.126], [1.359, 10.039, 5.272], [8.41, 9.022, 7.22], [3.289, 8.158, 5.452], [5.456, 6.79, 6.249], [9.299, 4.677, 11.152], [3.045, 9.826, 7.465], [9.927, 9.384, 6.791], [4.479, 6.697, 9.869], [8.284, 3.799, 7.214], [1.23, 3.526, 11.33], [8.747, 9.236, 14.055], [10.483, 0.13, 5.917], [9.687, 9.027, 12.777], [7.74, 1.018, 5.8], [6.879, 6.454, 6.943], [4.402, 2.863, 5.959], [0.426, 1.409, 6.787], [2.843, 2.219, 9.664], [3.821, 6.833, 6.232], [3.861, 0.31, 5.189], [8.082, 5.523, 13.258], [0.122, 5.257, 13.602], [8.003, 7.577, 6.615], [0.567, 2.962, 7.179], [3.082, 6.84, 7.71], [1.272, 2.445, 10.119], [7.867, 2.301, 6.786], [8.279, 9.181, 8.812], [9.19, 0.723, 5.046], [6.716, 6.516, 8.563], [3.444, 5.372, 5.605], [4.472, 10.071, 8.238], [1.948, 3.514, 6.604], [5.136, 2.006, 10.991], [4.173, 10.406, 9.787], [2.856, 9.693, 5.835], [10.404, 7.614, 12.606], [6.615, 1.207, 12.892], [3.47, 5.804, 8.901], [6.52, 8.224, 10.567], [9.359, 4.604, 12.818], [8.104, 3.951, 8.806], [0.556, 2.949, 8.797], [3.469, 4.04, 6.555], [0.295, 10.3, 12.855], [7.447, 10.14, 6.582], [4.402, 2.528, 19.275], [6.547, 5.335, 12.701], [2.082, 9.065, 11.381], [2.362, 4.712, 11.467], [2.112, 6.118, 12.304], [3.98, 4.497, 8.06], [5.157, 0.792, 7.413], [2.383, 5.282, 9.93], [6.923, 0.226, 10.368], [3.77, 1.267, 10.549], [7.414, 4.981, 6.518], [7.708, 9.336, 10.302], [8.854, 9.27, 11.398], [7.67, 6.353, 20.907], [9.378, 3.08, 13.259], [7.684, 1.14, 20.786], [2.034, 1.836, 14.687], [0.579, 10.203, 19.405], [7.652, 3.31, 15.453], [1.414, 3.785, 16.571], [4.851, 9.295, 14.018], [2.426, 5.364, 20.887], [0.378, 5.082, 19.127], [2.424, 9.514, 24.966], [5.985, 7.802, 21.276], [2.422, 2.83, 23.44], [8.611, 0.637, 17.553], [5.921, 8.079, 23.446], [9.436, 8.992, 19.697], [4.172, 6.675, 22.96], [6.084, 2.59, 21.253], [9.423, 9.51, 24.971], [7.671, 9.197, 23.153], [2.421, 1.454, 24.913], [5.78, 0.08, 20.556], [7.776, 10.222, 19.189], [4.174, 0.164, 24.538], [2.272, 8.948, 19.437], [0.659, 6.343, 20.842], [2.422, 6.704, 24.916], [0.672, 9.197, 23.15], [0.675, 6.676, 22.959], [5.872, 5.31, 21.178], [0.672, 3.947, 23.148], [5.922, 2.831, 23.44], [7.673, 0.163, 24.539], [2.42, 4.262, 24.967], [7.67, 6.677, 22.96], [9.448, 5.232, 21.238], [4.171, 1.426, 22.956], [7.672, 5.414, 24.539], [0.674, 1.425, 22.955], [9.422, 2.83, 23.44], [4.632, 3.379, 15.658], [5.923, 4.258, 24.969], [2.72, 0.115, 20.503], [4.172, 5.414, 24.541], [7.673, 1.426, 22.956], [6.074, 8.871, 19.341], [0.673, 5.413, 24.538], [9.423, 6.701, 24.913], [0.71, 1.177, 20.796], [4.172, 3.948, 23.152], [2.311, 7.852, 21.268], [9.422, 8.08, 23.444], [2.396, 2.509, 21.281], [4.175, 9.2, 23.149], [9.422, 1.45, 24.909], [8.122, 2.189, 19.013], [2.423, 8.08, 23.443], [4.218, 1.362, 20.861], [0.673, 0.164, 24.536], [9.468, 9.324, 17.485], [5.853, 3.985, 19.638], [2.382, 1.392, 17.386], [5.922, 9.508, 24.974], [9.357, 0.018, 21.125], [9.423, 4.26, 24.967], [10.189, 1.472, 16.324], [9.437, 3.81, 19.741], [4.158, 8.083, 19.459], [4.162, 6.529, 20.816], [5.923, 1.448, 24.908], [7.673, 3.948, 23.15], [5.919, 6.699, 24.915], [7.757, 7.661, 19.353], [4.38, 5.264, 19.167], [0.745, 0.984, 10.614], [0.457, 2.424, 19.261], [0.619, 7.795, 16.718], [4.407, 2.425, 13.491], [2.247, 8.814, 17.451], [9.445, 7.767, 21.327], [5.912, 8.92, 17.414], [6.501, 8.686, 15.31], [6.244, 3.938, 17.556], [0.571, 7.671, 19.249], [2.936, 0.899, 11.946], [7.706, 4.845, 19.443], [8.638, 1.251, 14.116], [7.473, 0.502, 16.048], [9.383, 2.534, 21.327], [5.701, 6.666, 12.922], [1.373, 2.107, 16.244], [6.293, 5.868, 15.702], [1.592, 7.313, 14.619], [6.213, 4.164, 15.847], [3.969, 8.075, 12.48], [2.423, 3.864, 19.084]]}, "structure_after_r2SCAN": {"cell_angstrom": [10.5, 10.5, 30.0], "elements": "Si Si O O O Si O Si Si O O Si O O Si O O O O O O Si O O Si Si Si Si O O O Si O O O O Si O Si O O O O O Si O O O Si O O Si O Si O O Si O O O Si O Si O O O O O Si O Si O Hf O Hf O O O O O O O O O Hf Hf Hf Hf O O O O O O O Hf Hf Hf O O O O O Hf Hf O O O O Hf O Hf O O O Hf O Hf Hf O Hf O O Hf O O O O Hf Hf Hf O Hf O O O O O Hf O Hf O O O O O O O La La O O O La O O O O La O O O Tc O O Tc La La", "tags": "110100111011100001001011010000100110001000000011011111000101111100111011111111111121212121222112112221222221222212122122121212212121112121111222111111111111111111111111", "positions_angstrom": [[0.946, 6.57, 13.319], [5.748, 7.531, 9.335], [6.332, 1.3, 5.026], [5.934, 4.177, 13.652], [5.314, 8.679, 8.233], [4.929, 1.329, 5.879], [7.759, 2.571, 10.903], [7.979, 4.107, 10.433], [1.512, 10.457, 11.706], [9.841, 3.925, 6.753], [6.745, 4.95, 11.13], [6.681, 1.499, 11.365], [3.611, 4.094, 12.092], [1.359, 10.039, 5.272], [8.41, 9.022, 7.22], [3.289, 8.158, 5.452], [5.456, 6.79, 6.249], [9.322, 4.654, 11.18], [3.045, 9.826, 7.465], [9.927, 9.384, 6.791], [4.482, 6.668, 9.866], [8.284, 3.799, 7.214], [1.231, 3.468, 11.308], [8.665, 9.278, 13.966], [10.483, 0.13, 5.917], [9.678, 9.038, 12.757], [7.74, 1.018, 5.8], [6.879, 6.454, 6.943], [4.402, 2.863, 5.959], [0.426, 1.409, 6.787], [2.864, 2.206, 9.654], [3.821, 6.833, 6.232], [3.861, 0.31, 5.189], [8.135, 5.435, 13.325], [0.15, 5.214, 13.658], [8.003, 7.577, 6.615], [0.567, 2.962, 7.179], [3.082, 6.84, 7.71], [1.285, 2.394, 10.093], [7.867, 2.301, 6.786], [8.279, 9.181, 8.812], [9.19, 0.723, 5.046], [6.716, 6.516, 8.563], [3.444, 5.372, 5.605], [4.472, 10.071, 8.238], [1.948, 3.514, 6.604], [5.144, 2.001, 11.024], [4.187, 10.42, 9.782], [2.856, 9.693, 5.835], [10.364, 7.6, 12.727], [6.625, 1.266, 12.951], [3.467, 5.802, 8.894], [6.543, 8.204, 10.562], [9.404, 4.528, 12.845], [8.104, 3.951, 8.806], [0.556, 2.949, 8.797], [3.469, 4.04, 6.555], [0.304, 10.288, 12.851], [7.447, 10.14, 6.582], [4.986, 2.071, 19.376], [6.6, 5.371, 12.751], [2.154, 9.043, 11.478], [2.322, 4.689, 11.392], [1.986, 6.095, 12.162], [3.98, 4.497, 8.06], [5.157, 0.792, 7.413], [2.339, 5.244, 9.856], [6.955, 0.211, 10.456], [3.784, 1.265, 10.561], [7.414, 4.981, 6.518], [7.721, 9.315, 10.306], [8.937, 9.208, 11.326], [8.232, 5.915, 21.018], [9.472, 2.997, 13.247], [8.232, 0.698, 20.933], [2.111, 1.863, 14.66], [1.179, 9.73, 19.565], [7.696, 3.249, 15.327], [1.694, 3.596, 16.77], [4.802, 9.192, 14.282], [2.982, 4.911, 21.023], [0.943, 4.62, 19.298], [2.998, 9.037, 25.088], [6.563, 7.332, 21.402], [2.995, 2.353, 23.562], [8.99, 0.274, 17.676], [6.495, 7.602, 23.568], [10.002, 8.579, 19.813], [4.746, 6.199, 23.082], [6.652, 2.141, 21.376], [9.997, 9.033, 25.093], [8.245, 8.721, 23.275], [2.995, 0.977, 25.035], [6.344, -0.375, 20.71], [8.327, 9.798, 19.337], [4.748, -0.312, 24.66], [2.854, 8.477, 19.56], [1.213, 5.904, 20.953], [2.996, 6.227, 25.038], [1.246, 8.72, 23.272], [1.249, 6.2, 23.081], [6.455, 4.835, 21.281], [1.246, 3.47, 23.27], [6.496, 2.354, 23.563], [8.247, -0.314, 24.661], [2.993, 3.786, 25.089], [8.244, 6.201, 23.082], [9.993, 4.781, 21.37], [4.745, 0.95, 23.079], [8.246, 4.937, 24.661], [1.248, 0.949, 23.077], [9.996, 2.353, 23.562], [4.73, 3.328, 15.768], [6.497, 3.782, 25.092], [3.343, -0.344, 20.564], [4.745, 4.937, 24.663], [8.247, 0.949, 23.078], [6.634, 8.436, 19.486], [1.247, 4.936, 24.66], [9.996, 6.224, 25.035], [1.272, 0.729, 20.907], [4.746, 3.471, 23.274], [2.865, 7.392, 21.376], [9.996, 7.603, 23.566], [2.957, 2.042, 21.38], [4.749, 8.723, 23.271], [9.996, 0.973, 25.031], [8.579, 1.797, 19.15], [2.997, 7.603, 23.565], [4.792, 0.918, 20.98], [1.247, -0.312, 24.658], [10.024, 9.054, 17.554], [6.436, 3.529, 19.731], [2.69, 1.108, 17.231], [6.495, 9.031, 25.097], [9.923, -0.423, 21.238], [9.997, 3.784, 25.09], [10.426, 1.354, 16.412], [9.983, 3.377, 19.879], [4.74, 7.604, 19.588], [4.732, 6.054, 20.941], [6.497, 0.971, 25.03], [8.247, 3.471, 23.272], [6.493, 6.222, 25.038], [8.324, 7.242, 19.468], [4.928, 4.795, 19.314], [0.79, 0.914, 10.574], [0.973, 1.954, 19.357], [1.131, 7.508, 16.803], [4.407, 2.52, 13.484], [2.843, 8.365, 17.564], [10.024, 7.328, 21.431], [6.45, 8.606, 17.573], [6.597, 8.534, 15.361], [6.586, 3.739, 17.591], [1.12, 7.228, 19.322], [2.937, 0.922, 11.953], [8.273, 4.429, 19.516], [8.655, 1.223, 14.222], [7.787, 0.29, 16.223], [9.946, 2.079, 21.444], [5.832, 6.747, 13.012], [1.601, 1.966, 16.29], [6.374, 5.789, 15.832], [1.817, 7.23, 14.488], [6.319, 4.08, 15.927], [3.862, 7.957, 12.801], [2.984, 3.406, 19.24]]}, "run_times": ["melt and quench of 2 cells with the learned potential PET-MAD, 64 runs (168 atoms): 2,134 to 11,784 s each on 4 vCPUs (AMD EPYC, Intel Xeon).", "r²SCAN relaxation, 128 runs (168 atoms): 155 to 1,141 s each on 16 vCPUs (AMD EPYC, Intel Xeon).", "HSE06 single point, 4 runs (168 atoms): 984 to 2,833 s each on 16 vCPUs (AMD EPYC, Intel Xeon)."]}